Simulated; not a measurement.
{"formula": "Hg3(AsO4)Br", "space_group": "P2_13", "property": "band gap under pressure", "method": {"name": "r²SCAN, from cells of slightly less and more volume with the shape and atoms relaxed, at 0 K", "program": "dft", "known_error": "In our tests of r²SCAN on nine mostly stiff crystals without moments, the gap's dE/d ln V was on average 1.0 eV from the measured one and its dE/dP 7 meV per GPa, though a soft crystal's error per GPa can be many times that."}, "notes": ["The slopes leave out spin–orbit coupling, which can change them.", "The remaining notes are on the crystal's structure and ground state.", "The gap in r²SCAN is typically 20 to 30% too narrow, by our tests."], "caution": "Some of these results are doubtful; see the notes after them.", "values": {"gap_slope_with_pressure_meV_per_GPa": 37.2, "gap_slope_with_log_volume_eV": -2.26, "least_direct_gap_slope_with_log_volume_eV": -2.33, "hydrostatic_bulk_modulus_GPa": 60.7}, "structure": {"cell": {"a": 8.528}, "sites": [["Hg", "12b", 0.058, 0.3984, 0.3573], ["As", "4a", 0.4826, 0.4826, 0.4826], ["O", "4a", 0.3689, 0.3689, 0.3689], ["O", "12b", 0.1034, 0.125, 0.3981], ["Br", "4a", 0.7393, 0.7393, 0.7393]], "relaxed_in": "r²SCAN", "starting_structure": "a measured one from the Crystallography Open Database"}, "ground_state": {"method": "r²SCAN", "program": "dft", "energy_above_hull_meV_per_atom": 0, "band_gap_eV": 2.34, "band_gap_with_spin_orbit_eV": 2.28, "magnetic_order": "none"}, "notes_on_the_results": {"notes": ["With 2% less and more volume (steps of 0.02 in ln V), and the shape and atoms relaxed, the pressure changes by +1.25 and −1.18 GPa, which is a bulk modulus of 60.7 GPa.", "The r²SCAN gap changes by +44 meV when squeezed and by −47 meV when stretched, so dE/d ln V is −2.26 eV and dE/dP is 37.2 meV per GPa.", "The least direct gap changes by +46 meV when squeezed and by −48 meV when stretched, so its dE/d ln V is −2.33 eV and its dE/dP is 38.4 meV per GPa.", "Its elastic constants didn't settle whether the structure is mechanically stable, and these results are for it with its symmetry kept."]}, "run_times": {"this_property": ["r²SCAN relaxation in a fixed cell, 3 runs (36 atoms, 54 k-points): from 18 s (1 step) to 50 s (6 steps) on 16 vCPUs (AMD EPYC), summing to 2.0 min.", "r²SCAN single point with band energies, 3 runs (36 atoms, 3×3×3 k-mesh, bands at 10 k-points): 10 to 23 s each on 16 vCPUs (AMD EPYC), summing to 47 s.", "Together these used 44 vCPU-minutes."]}}